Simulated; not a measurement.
{"formula": "FeIr5Al6", "space_group": "Cmmm", "property": "Mössbauer parameters", "of": {"nucleus": "193Ir"}, "method": {"name": "r²SCAN", "program": "dft", "known_error": "These runs use's own PAW data, which differ from the ground state's."}, "notes": ["Spin–orbit coupling is left out, which can move the gradients at and beside Ir. In our tests it moved some heavy elements' by next to nothing, and Bi's in Bi₂Se₃ by over half."], "caution": "Some of these results are doubtful; see the notes after them.", "structure": {"cell": {"a": 4.198, "b": 12.598, "c": 5.936}, "sites": [["Fe", "2a", 0, 0, 0], ["Ir", "2d", 0, 0, 0.5], ["Ir", "4i", 0, 0.3335, 0], ["Ir", "4j", 0, 0.3322, 0.5], ["Al", "4l", 0, 0.5, 0.2411], ["Al", "8n", 0, 0.1626, 0.2447]], "relaxed_in": "r²SCAN", "starting_structure": "a calculated one from the Alexandria database"}, "values": {"sites": {"Ir1": {"isomer_shift_mm_per_s": -0.17, "quadrupole_splitting_mm_per_s": -1.59, "Vzz_1e21_V_per_m2": -10.3, "asymmetry": 0.03, "Vzz_axis": "along c"}, "Ir2": {"isomer_shift_mm_per_s": -0.1, "quadrupole_splitting_mm_per_s": 0.88, "Vzz_1e21_V_per_m2": 5.7, "asymmetry": 0.12, "Vzz_axis": "along c"}, "Ir3": {"isomer_shift_mm_per_s": -0.53, "quadrupole_splitting_mm_per_s": null}}, "mean_isomer_shift_mm_per_s": -0.29}, "ground_state": {"method": "r²SCAN", "program": "dft", "energy_above_hull_meV_per_atom": 0, "magnetic_order": "none"}, "notes_on_the_results": {"notes": ["The parameters are for atoms at rest. Velocities are for the γ ray of 73 keV. The splitting has the sign of eQVzz, for the ground level's tabulated quadrupole moment Q of +751 mb (Stone, IAEA, INDC(NDS)-0833, 2021). A site's number counts its element's sites in the structure's order.", "At Ir2, a coarser mesh of k-points changes the quadrupole splitting by 0.07 mm/s.", "At Ir3 the quadrupole splitting comes out as 0.06 mm/s in size. That isn't given as a value, since a coarser mesh of k-points changes it by 0.11 mm/s.", "By Löwdin's projections in the DFT code, Ir1's d orbitals hold 8.20 electrons, and dxy + dx²−y² − (dxz + dyz)/2 − dz² is −0.01, with z along the axis of Vzz; Ir2's d orbitals hold 8.20 electrons, and dxy + dx²−y² − (dxz + dyz)/2 − dz² is +0.01, with z along the axis of Vzz. These counts move charge from anions to cations, so they compare only between sites with like neighbours, and to about 0.03 electron. A positive imbalance makes Vzz more positive, but uneven p orbitals, which aren't counted, often outweigh it.", "The isomer shift is against Ir metal, from the density at the nucleus by a straight line that is fitted to the measured shifts of 7 sites. So few sites make the known error itself unsure, and five of them are complex ions, which we calculated in salts of our own choice."]}, "run_times": {"this_property": ["r²SCAN single point with electric field gradients (12 atoms, 1,200 k-points): 27 s on 4 vCPUs (AMD EPYC).", "r²SCAN single point with electric field gradients on a coarser k-mesh as a check (12 atoms, 540 k-points): 71 s on 4 vCPUs (Intel Xeon).", "r²SCAN single point (12 atoms, 540 k-points): 33 s on 4 vCPUs (AMD EPYC).", "Together these used 8.7 vCPU-minutes."]}}